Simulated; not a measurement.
{"formula": "UNBr", "space_group": "R-3m", "property": "band gap", "method": {"name": "HSE06, without phonons or spin–orbit coupling", "program": "dft", "known_error": "We have no test on such magnets, and in our tests on four magnetic dioxides of actinides HSE06 missed the measured gap by 0.3 eV on average."}, "notes": ["HSE06's band edges were sought on its k-mesh, at points where the ground state's bands lie at or near their edges, and where its own levels pointed to a narrower gap. So a place that symmetry doesn't fix is usually taken from those bands, and is only rough.", "HSE06 with spin–orbit coupling isn't set up here for magnets.", "Spin–orbit coupling, which is left out, splits a partly filled f shell, and may change this gap markedly.", "Coordinates of k are in the reciprocal axes of the conventional cell.", "The remaining notes are on the crystal's structure and ground state.", "A partly filled 5f shell has several states in r²SCAN, and a calculation can end in one that is up to 0.1 eV per atom above the lowest, with another gap and another ranking of the magnetic orders. In our tests against measurement, r²SCAN bound U₂N₃ too strongly, by 0.12 to 0.15 eV per atom, though it had UN's formation energy right.", "The ground state's moments on uranium are the spins alone, without the orbital moments that spin–orbit coupling brings. The real moments on uranium, and their order, may be quite different, or they may vanish.", "r²SCAN+rVV10 can give a metal moments that are too large, or that the real one lacks, and can choose the wrong order."], "caution": "Some of these results are doubtful; see the notes after them.", "values": {"band_gap_eV": 1.16, "gap_type": "direct", "valence_top_at": "near k = (0.3, 0.3, 1.2)", "conduction_bottom_at": "near k = (0.3, 0.3, 1.2)", "least_direct_gap_eV": 1.16, "band_gap_with_spin_orbit_eV": null}, "structure": {"cell": {"a": 3.827, "c": 30.293}, "sites": [["U", "6c", 0, 0, 0.1199], ["N", "6c", 0, 0, 0.196], ["Br", "6c", 0, 0, 0.3848]], "relaxed_in": "r²SCAN+rVV10", "starting_structure": "a calculated one from the Open Quantum Materials Database"}, "ground_state": {"method": "r²SCAN+rVV10", "program": "dft", "energy_above_hull_meV_per_atom": 25, "band_gap_eV": 0.0, "band_gap_with_spin_orbit_eV": 0.0, "magnetic_order": "ferromagnetic", "kind_of_order_is_decided_in_this_method": false}, "notes_on_the_results": {"notes": ["Both edges belong to the majority spin.", "HSE06's state is the lower of two that were found with the d or f orbitals filled differently, by 114 meV per atom.", "The structure was relaxed as a metal's, since r²SCAN+rVV10 leaves it no gap.", "The remaining notes are on the crystal's structure and ground state.", "The crystal lies 25 meV per atom above another structure of this formula, one from our own calculations in space group Cmme.", "Another structure of this formula, a measured one (COD 1537497) in space group P4/nmm, lies 22 meV per atom below the crystal.", "The magnetic order is undecided, since the lowest states are too close to rank with confidence.", "r²SCAN puts the filled 5f levels of uranium too high and the empty ones too low, which can close a gap, and then makes its magnetic order unreliable. Such salts are usually insulators, so the real crystal may well have a gap."]}, "run_times": {"this_property": ["HSE06 single point with band energies, 2 runs (6 atoms, 121 k-points, bands at 14 k-points, spin-polarised): 7.1 to 7.2 min each on 16 vCPUs (Intel Xeon).", "PBEsol+U single point, 4 runs (6 atoms, 25 k-points, spin-polarised): 9 to 75 s each on 4 vCPUs (Intel Xeon), summing to 2.8 min.", "PBEsol+U search for the lowest filling of the orbitals (6 atoms, 25 k-points, spin-polarised, light settings): 1.9 min on 4 vCPUs (Intel Xeon).", "Together these used 4.1 vCPU-hours."]}}